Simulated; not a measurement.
{"formula": "Mg2Rh3Sn2", "space_group": "R-3m", "property": "Mössbauer parameters", "of": {"nucleus": "119Sn"}, "method": {"name": "r²SCAN", "program": "dft", "known_error": "In our tests its isomer shifts missed 27 measured ones by 0.12 mm/s on average, and its splittings were typically a quarter off, and too large for tin(II)."}, "notes": ["The parameters are for atoms at rest. Velocities are for the γ ray of 23.87 keV. The splitting has the sign of eQVzz, for the excited level's tabulated quadrupole moment Q of −132 mb (Stone, IAEA, INDC(NDS)-0833, 2021).", "The isomer shift is against CaSnO₃ or SnO₂, from the density at the nucleus by a straight line that is fitted to the measured shifts of 27 sites. How well it ranks similar crystals hasn't been tested.", "Spin–orbit coupling is left out, which can move the gradients at and beside Sn. In our tests it moved some heavy elements' by next to nothing, and Bi's in Bi₂Se₃ by over half."], "caution": "The crystal's structure or ground state is in some doubt; see the notes after the results.", "structure": {"cell": {"a": 4.49, "c": 21.172}, "sites": [["Mg", "6c", 0, 0, 0.1309], ["Rh", "3a", 0, 0, 0], ["Rh", "6c", 0, 0, 0.2609], ["Sn", "6c", 0, 0, 0.3894]], "relaxed_in": "r²SCAN", "starting_structure": "a calculated one from the Alexandria database"}, "values": {"sites": {"Sn": {"isomer_shift_mm_per_s": 1.51, "quadrupole_splitting_mm_per_s": -1.19, "Vzz_1e21_V_per_m2": 14.4, "asymmetry": 0, "Vzz_axis": "along c (towards a neighbouring Rh)"}}}, "ground_state": {"method": "r²SCAN", "program": "dft", "energy_above_hull_meV_per_atom": 65, "magnetic_order": "none"}, "notes_on_the_results": {"notes": ["By Löwdin's projections, Sn's valence shell holds 1.40 s and 2.95 p electrons, of which the p orbital along the axis of Vzz holds 0.92 electrons, and the two across it 1.02 each on average. These counts move charge from anions to cations, so they compare only between sites with like neighbours, and to about 0.03 electron. In our tests an imbalance of under 0.2 electron followed the gradient poorly. In a few test crystals an s electron was worth about +3.6 mm/s of shift, and a p electron −0.4.", "The remaining notes are on the crystal's structure and ground state.", "The crystal lies 65 meV per atom above another structure of this formula, one from OQMD in space group R3m."]}, "run_times": {"this_property": ["r²SCAN single point with electric field gradients (7 atoms, 4,000 k-points): 10 s on 16 vCPUs (AMD EPYC).", "r²SCAN single point with electric field gradients (7 atoms, 1,568 k-points): 40 s on 4 vCPUs (Intel Xeon).", "r²SCAN single point (7 atoms, 864 k-points): 37 s on 4 vCPUs (Intel Xeon).", "Together these used 7.8 vCPU-minutes."]}}